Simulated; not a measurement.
{"formula": "C16H13BrN2O4S", "space_group": "P-1", "property": "relaxed structure and formation energy", "method": {"name": "r²SCAN+rVV10", "program": "dft", "known_error": "On molecular and organic crystals with hydrogen in our tests, none with a Hubbard U, it put 14 formation energies 0.1 eV per atom below their measured enthalpies, and made volumes 5% too small, on average. Its competing phases and elements may have used any of our builds. Put on one zero, their energies agreed within 0.13 meV per atom in nine of ten, but about one magnetic run in fifty ended in another state."}, "notes": ["The hull is built from a list of measured and predicted phases of these elements, in the same method. Most of those were relaxed by a learned potential and then loosely by DFT, which in a few left the potential's cell as it was.", "The formation energy leaves out zero-point energy, which matters with so much hydrogen, and in our tests those of compounds rich in N–H bonds lay 0.06 to 0.19 eV per atom below their measured enthalpies.", "The cohesive energy is relative to free atoms, and not to free molecules.", "An organic compound can lie far above the hull and still keep, since its bonds change only over high barriers.", "The groups are judged by their atoms' distances, and leave out bonds to metals.", "A label such as C1 counts that element's sites, in the structure's order.", "The formation energy is relative to graphite, H₂ molecules, O₂ molecules, N₂ molecules, orthorhombic S₈ and solid Br₂.", "Our list of phases has no other structure of this formula, so none was compared.", "In a crystal of molecules, the gap in r²SCAN+rVV10 was typically 35 to 45% narrower than by G₀W₀ in our tests."], "values": {"formation_energy_eV_per_atom": -0.215, "energy_above_hull_meV_per_atom": 254, "cohesive_energy_eV_per_atom": 5.06, "band_gap_eV": 2.22, "gap_is_direct": false, "least_direct_gap_eV": 2.27, "density_g_per_cm3": 1.79, "volume_Å3_per_atom": 10.24, "magnetic_order": "none", "covalent_groups_of_non_metals_per_formula_unit": {"C16H13BrN2O4S": 1}, "dimensions_of_bonding": 0, "is_polar": false, "nearest_neighbours_Å": {"H–N": 1.03, "C–H": 1.08, "C–O": 1.22, "C–N": 1.3, "C–C": 1.37, "C–S": 1.7, "C–Br": 1.89}, "neighbours": {"C1": "2 O at 1.44 Å and 2 C at 1.50 and 1.51 Å", "C2 and C9": "2 O at 1.22 to 1.36 Å and 1 C at 1.45 Å", "C3 and C4": "3 H at 1.09 Å and 1 C at 1.50 to 1.51 Å", "C5, C6, C14 and C15": "1 H at 1.08 Å and 2 C at 1.38 to 1.40 Å (C–C–C 119 to 121°)", "C7": "1 H at 1.08 Å, 1 C at 1.37 Å and 1 S at 1.70 Å (C–C–S 110°)", "C8 and C11": "3 C at 1.38 to 1.46 Å", "C10": "2 C at 1.39 Å (122° apart) and 1 Br at 1.89 Å", "C12": "2 C at 1.37 and 1.46 Å and 1 N at 1.38 Å", "C13": "1 H at 1.08 Å, 1 N at 1.34 Å and 1 C at 1.38 Å (N–C–C 123°)", "C16": "2 N at 1.30 and 1.38 Å (124° apart) and 1 S at 1.73 Å", "H1, H2, H3, H4, H5, H6, H7, H8, H9, H10, H11 and H12": "1 C at 1.08 to 1.09 Å", "H13": "1 N at 1.03 Å, facing 1 O at 1.91 Å (N–H···O 131°)", "O1 and O3": "2 C at 1.35 to 1.44 Å (118° apart)", "O2 and O4": "1 C at 1.22 Å", "N1": "2 C at 1.30 and 1.38 Å (110° apart)", "N2": "1 H at 1.03 Å and 2 C at 1.34 and 1.38 Å (C–N–C 124°)", "S": "2 C at 1.70 and 1.73 Å (89° apart)", "Br": "1 C at 1.89 Å"}, "lowest_mixture_of_other_formulas": [{"formula": "C", "share_of_atoms": 0.432}, {"formula": "H2O", "space_group": "R-3", "share_of_atoms": 0.203, "formation_energy_eV_per_atom": -1.067, "structure_is_from": "the Materials Project"}, {"formula": "NH4Br", "space_group": "P-43m", "share_of_atoms": 0.162, "formation_energy_eV_per_atom": -0.6, "structure_is_from": "the Materials Project"}, {"formula": "(NH4)2SO4", "space_group": "Pna2_1", "share_of_atoms": 0.152, "formation_energy_eV_per_atom": -0.92, "structure_is_from": "the Materials Project"}, {"formula": "(NH4)2S5", "space_group": "P2_1/c", "share_of_atoms": 0.051, "formation_energy_eV_per_atom": -0.3, "structure_is_from": "the Materials Project"}], "energy_above_that_mixture_meV_per_atom": 254}, "structure": {"cell": {"a": 7.596, "b": 9.207, "c": 11.808, "alpha": 70.37, "beta": 79.91, "gamma": 78.73}, "sites": [["C", "2i", 0.0157, 0.4208, 0.229], ["C", "2i", 0.1024, 0.5969, 0.5647], ["C", "2i", 0.1024, 0.306, 0.1632], ["C", "2i", 0.1146, 0.559, 0.1988], ["C", "2i", 0.2064, 0.046, 0.9047], ["C", "2i", 0.2143, 0.0417, 0.7879], ["C", "2i", 0.2129, 0.0167, 0.5452], ["C", "2i", 0.2459, 0.4758, 0.6167], ["C", "2i", 0.2889, 0.4586, 0.7358], ["C", "2i", 0.2929, 0.9196, 0.9889], ["C", "2i", 0.3065, 0.912, 0.7548], ["C", "2i", 0.3117, 0.9085, 0.6315], ["C", "2i", 0.3488, 0.3884, 0.5474], ["C", "2i", 0.3875, 0.7898, 0.9591], ["C", "2i", 0.3926, 0.7866, 0.8418], ["C", "2i", 0.4109, 0.8138, 0.4806], ["H", "2i", 0.0212, 0.2127, 0.1854], ["H", "2i", 0.0507, 0.6379, 0.2501], ["H", "2i", 0.1138, 0.3652, 0.0657], ["H", "2i", 0.1187, 0.6214, 0.102], ["H", "2i", 0.1158, 0.1174, 0.5514], ["H", "2i", 0.134, 0.1459, 0.9304], ["H", "2i", 0.1462, 0.1401, 0.7222], ["H", "2i", 0.2374, 0.2564, 0.1888], ["H", "2i", 0.2533, 0.5191, 0.2206], ["H", "2i", 0.3154, 0.4038, 0.458], ["H", "2i", 0.456, 0.6942, 0.0264], ["H", "2i", 0.462, 0.6852, 0.8168], ["H", "2i", 0.4774, 0.7308, 0.3316], ["O", "2i", 0.0088, 0.3367, 0.3567], ["O", "2i", 0.081, 0.6491, 0.458], ["O", "2i", 0.165, 0.5284, 0.8051], ["O", "2i", 0.4306, 0.3894, 0.7756], ["N", "2i", 0.423, 0.7922, 0.5937], ["N", "2i", 0.4893, 0.28, 0.5852], ["S", "2i", 0.2618, 0.9749, 0.4121], ["Br", "2i", 0.2746, 0.9284, 0.1486]], "relaxed_in": "r²SCAN+rVV10", "before_relaxation": {"source": "a measured one from the Crystallography Open Database", "space_group": "P-1", "cell": {"a": 7.826, "b": 9.487, "c": 11.885, "alpha": 70.97, "beta": 79.21, "gamma": 77.06}, "sites": [["C", "2i", 0.0184, 0.4161, 0.2285], ["C", "2i", 0.1028, 0.5978, 0.567], ["C", "2i", 0.1043, 0.3008, 0.1634], ["C", "2i", 0.1151, 0.5458, 0.2005], ["C", "2i", 0.2084, 0.0364, 0.9038], ["C", "2i", 0.2173, 0.0327, 0.7879], ["C", "2i", 0.2202, 0.0084, 0.5447], ["C", "2i", 0.2437, 0.4783, 0.6191], ["C", "2i", 0.28, 0.4595, 0.7393], ["C", "2i", 0.2928, 0.9137, 0.9855], ["C", "2i", 0.3085, 0.9066, 0.7527], ["C", "2i", 0.3154, 0.9042, 0.6289], ["C", "2i", 0.3469, 0.3913, 0.5512], ["C", "2i", 0.3853, 0.787, 0.9542], ["C", "2i", 0.3923, 0.7839, 0.8382], ["C", "2i", 0.4165, 0.8092, 0.479], ["H", "2i", 0.036, 0.2213, 0.1857], ["H", "2i", 0.0533, 0.6143, 0.2449], ["H", "2i", 0.1101, 0.3488, 0.0784], ["H", "2i", 0.1214, 0.5982, 0.1162], ["H", "2i", 0.1387, 0.0912, 0.5576], ["H", "2i", 0.1464, 0.1207, 0.9265], ["H", "2i", 0.1614, 0.1157, 0.7321], ["H", "2i", 0.2216, 0.2588, 0.1845], ["H", "2i", 0.2324, 0.5078, 0.2225], ["H", "2i", 0.3195, 0.4084, 0.4745], ["H", "2i", 0.4418, 0.705, 0.0104], ["H", "2i", 0.4539, 0.6989, 0.8165], ["H", "2i", 0.4872, 0.7286, 0.3427], ["O", "2i", 0.009, 0.3356, 0.3544], ["O", "2i", 0.0827, 0.6465, 0.4626], ["O", "2i", 0.157, 0.5318, 0.8068], ["O", "2i", 0.4142, 0.388, 0.7811], ["N", "2i", 0.428, 0.7885, 0.5905], ["N", "2i", 0.4839, 0.284, 0.5879], ["S", "2i", 0.2704, 0.967, 0.4115], ["Br", "2i", 0.2753, 0.9208, 0.1447]]}}, "measured": ["Measured at 299 K: a = 7.826 Å, b = 9.487 Å, c = 11.885 Å, α = 70.97°, β = 79.21° and γ = 77.06° (Acta Crystallographica E, 2006; COD 2209052). The relaxed volume is 6.1% smaller. In the measured cell, the relaxed fractional coordinates put every atom but H within 0.14 Å of its measured place, and every H within 0.27 Å. A measured place of H is often rough, above all where it was found with X-rays, which hardly see H and put it too near the atom that it is bonded to."], "notes_on_the_results": {"notes": ["DFT reaches this structure both by itself and after a learned potential has taken the relaxation's first steps. No distortion of lower symmetry was looked for, except any that an order of spins or orbitals brings, so the crystal may be unstable against one.", "Its volume ends 6% smaller than in the measured structure from which it began. The calculation leaves out thermal and zero-point expansion.", "The strongest bonds, judged by their lengths, form separate C₁₆H₁₃O₄N₂SBr groups, and the shortest contact between those is H–O at 2.35 Å. Between atoms other than H it is C–O at 2.99 Å.", "No moments survive from a start with parallel spins.", "The band gap is indirect, from the zone-boundary point k = (0, 0.5, 0.5) to the zone-boundary point k = (0.5, 0, 0.5). The least direct gap lies at the zone-boundary point k = (0, 0.5, 0.5). Here k is in the reciprocal axes of the conventional cell."]}, "run_times": {"relaxation_and_ground_state": ["The learned potential PET-MAD, first guess at the structure, which DFT may not use (74 atoms): 34 s on 4 vCPUs (Intel Xeon).", "r²SCAN+rVV10 single point, 2 runs (74 atoms, 12 k-points, spin-polarised): 17 to 25 s each on 16 vCPUs.", "r²SCAN+rVV10 relaxation, 4 runs (74 atoms): from 15 s (18 k-points, 2 steps) to 74 s (12 k-points, 14 steps) on 16 vCPUs, summing to 2.6 min.", "r²SCAN+rVV10 single point with band energies, 2 runs (74 atoms, 18 k-points): 15 s (bands at 38 k-points) and 80 s (bands at 95 k-points) on 16 vCPUs.", "Together these used 80 vCPU-minutes."]}}